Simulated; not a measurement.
{"formula": "CdZn4Se5", "space_group": "R3m", "property": "Pockels effect", "method": {"name": "r²SCAN perturbation theory for χ⁽²⁾, the Raman tensors, the Born charges and the vibrations at Γ, in a clamped cell at 0 K and at low optical frequency", "program": "The DFT code, with our own scripts for combining those by Veithen, Gonze and Ghosez's formula", "known_error": "In our tests on three crystals whose gaps in r²SCAN are under 1.5 eV, CdSe's r was 0.9 times the measured one, GaAs's 1.4 times, and CuCl's had the wrong sign."}, "notes": ["r is in Voigt's notation, with x along a and z along c. Symmetry gives the entries that aren't listed, and all change sign in the inverted crystal.", "Each largest value is over all polarisations of the light and directions of the field. The field's sense, which isn't given, is the one that makes r positive, and its parts' signs follow that.", "A field E changes the refractive index n by −n³rE/2.", "The remaining notes are on the crystal's structure and ground state.", "The gap in r²SCAN is typically 20 to 30% too narrow, by our tests."], "caution": "The crystal's structure or ground state is in some doubt; see the notes after the results.", "values": {"largest_r_pm_per_V": 3.44, "largest_n3r_pm_per_V": 57.6, "largest_n3r_over_the_permittivity_along_the_field_pm_per_V": 5.98, "of_the_largest_r": {"light_polarised": "along c", "field": "along c", "electrons_part_pm_per_V": 3.15, "ions_part_pm_per_V": 0.29, "clamped_permittivity_along_the_field": 9.63, "vibrations_that_give_most": [{"frequency_cm-1": 211, "part_pm_per_V": 0.17, "kinetic_energy": "58% on Se and 39% on Zn"}, {"frequency_cm-1": 194, "part_pm_per_V": 0.07, "kinetic_energy": "60% on Se, 20% on Zn and 20% on Cd"}, {"frequency_cm-1": 149, "part_pm_per_V": 0.04, "kinetic_energy": "40% on Zn, 34% on Se and 25% on Cd"}]}, "r_pm_per_V": {"r33": -3.44, "r22": 2.25, "r51": 1.52, "r13": 1.38}, "electrons_parts_pm_per_V": {"r33": -3.15, "r22": 1.93, "r51": 1.28, "r13": 1.3}, "ions_parts_pm_per_V": {"r33": -0.29, "r22": 0.32, "r51": 0.24, "r13": 0.09}, "refractive_indices_for_light_polarised": {"across c": 2.541, "along c": 2.558}}, "structure": {"cell": {"a": 4.061, "c": 50.14}, "sites": [["Cd", "3a", 0, 0, 0], ["Zn", "3a", 0, 0, 0.1979], ["Zn", "3a", 0, 0, 0.4018], ["Zn", "3a", 0, 0, 0.5958], ["Zn", "3a", 0, 0, 0.7998], ["Se", "3a", 0, 0, 0.0526], ["Se", "3a", 0, 0, 0.2468], ["Se", "3a", 0, 0, 0.4507], ["Se", "3a", 0, 0, 0.6445], ["Se", "3a", 0, 0, 0.8487]], "relaxed_in": "r²SCAN", "starting_structure": "a calculated one from the Alexandria database"}, "ground_state": {"method": "r²SCAN", "program": "dft", "energy_above_hull_meV_per_atom": 17, "magnetic_order": "none"}, "notes_on_the_results": {"notes": ["The electrons' response keeps r²SCAN's own gap, which is about 1.4 eV on its k-mesh, though a mesh can miss the band edges. The cell is clamped, as above its acoustic resonances, so the part that a piezoelectric strain adds is left out.", "The product n³r is largest for about the same light and field as r.", "The ratio of n³r to the clamped permittivity along the field is largest for about the same light and field as r.", "The remaining notes are on the crystal's structure and ground state.", "Another structure of this formula, one from the Materials Project in space group I-4m2, lies 8 meV per atom below the crystal."]}, "run_times": {"this_property": ["r²SCAN DFPT Raman tensors and χ⁽²⁾ with their ground state (10 atoms, 49 k-points, 392-point k-mesh for the density and further k-points of its own for the field's response): 7.6 min on 16 vCPUs (AMD EPYC).", "r²SCAN DFPT Γ-point phonons, permittivity and Born charges with their ground state (10 atoms, 121 k-points, further k-points of its own for the field's response): 79 s on 16 vCPUs (AMD EPYC).", "Together these used 2.4 vCPU-hours."]}}